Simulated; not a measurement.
{"formula": "Cs2Li2ZrTe4", "space_group": "C222", "property": "Bader charges", "method": {"name": "r²SCAN+rVV10, with Bader's analysis of the density", "program": "our DFT code", "known_error": "In our tests on over 100 crystals, our DFT code's and VASP's mean charges of an element differed by 0.01 e in the median, and by about 0.3 e at most, in perchlorates, where our DFT code's match a calculation with all the electrons."}, "notes": ["A Bader charge is not an oxidation state: in a salt it's usually smaller, and in an alloy it also counts how the atoms share the space.", "Our own script averages the atoms' charges, and gives any maximum of the density on a bond between two like atoms of a non-metal or metalloid to those atoms.", "The values leave out spin–orbit coupling.", "The remaining notes are on the crystal's structure and ground state.", "The gap in r²SCAN+rVV10 is typically 20 to 30% too narrow, by our tests."], "structure": {"cell": {"a": 6.704, "b": 14.946, "c": 6.697}, "sites": [["Cs", "4k", 0.25, 0.25, 0.2623], ["Li", "2a", 0, 0, 0], ["Li", "2c", 0.5, 0, 0.5], ["Zr", "2b", 0, 0.5, 0], ["Te", "8l", 0.2404, 0.398, 0.761]], "relaxed_in": "r²SCAN+rVV10", "starting_structure": "a calculated one, made by putting other elements into a structure from the Materials Project or the Crystallography Open Database and relaxing it with the learned potential PET-OMat"}, "values": {"mean_charges_e": {"Cs": 0.79, "Li": 0.87, "Zr": 1.68, "Te": -1.25}, "mean_basin_volumes_Å3": {"Cs": 40.9, "Li": 4.1, "Zr": 17.5, "Te": 57.0}}, "ground_state": {"method": "r²SCAN+rVV10", "program": "our DFT code", "energy_above_hull_meV_per_atom": 0, "magnetic_order": "none"}, "run_times": {"this_property": ["Our DFT code, r²SCAN+rVV10 single point with Bader charges (9 atoms, 120 k-points): 62 s on 4 vCPUs (Intel Xeon)."]}}